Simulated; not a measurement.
{"formula": "BaCo2B2", "space_group": "I4/mmm", "property": "barrier to an atom's migration", "of": {"atom": "B", "mechanism": "vacancy", "path": "the easiest"}, "method": {"name": "r²SCAN in a supercell, on paths from nudged elastic bands in the learned potential PET-MAD", "program": "The DFT code, with UPET 0.3.1 and ASE 3.30 for the paths", "known_error": ""}, "notes": ["The barrier is the least energy, above the lowest form of one isolated vacancy, at which the hops that were found join into an endless path. The energy to make the vacancy, its binding to other defects, and zero-point motion are left out.", "The supercell has 45 atoms and repeats every 9.6 Å, with the crystal's lattice held. The vacancy is neutral, since the crystal is a metal.", "The potential's own figures and the size corrections come from structures that the learned potential PET-MAD relaxed and DFT didn't. The potential was trained on r²SCAN.", "Each energy has its own size correction, for the strain between the defect and its periodic copies, which the potential finds in a cell of 270 atoms.", "The search follows a limited number of forms and hops, and can miss a lower path.", "Fixed settings of the search for hops, unless a run says otherwise: BFGS relaxes the defect's forms to 0.015 eV/Å or for 150 steps, whichever comes first. Each hop is first relaxed halfway along, in up to 5 of the roomiest ways past the atoms in between. Only hops that may bear on a barrier, and a few more, get a band, by one of those ways. Another way gets one only if its middle lies below that band's top, so a lower way can be missed. A band starts with 5 to 9 images between its ends, and has springs of 1 eV/Å² and the improved tangent. FIRE moves it to 0.3 eV/Å or for 25 steps, and then, with its top image climbing and looser limits for the others, to 0.04 eV/Å or for 80 steps. A band that passes a resting place is split there. A top image that hasn't settled is then moved on its own, by BFGS. A hop is given up if its ends relax to other places, if over 0.12 eV/Å is left on its top image, or if an atom jumps over 2.2 Å between images. In a larger cell BFGS relaxes each form and saddle to 0.01 eV/Å or for 110 steps, with a saddle kept from moving along its unstable mode, or along its band if none is found. It counts as lost there if its fastest atom's distance to one of its 4 nearest neighbours changes by over 0.3 Å. Any band still running 120 minutes into the search is stopped, and so is any relaxation at 180 minutes.", "Fixed settings of the denser bands in PET-MAD: up to 12 hops that still have no saddle, and may decide the easiest path or the barrier that was asked for, get such bands from two starts, and keep the lower. Those have 7 to 35 images between their ends, whatever number the run has set, and springs of 5 eV/Å². FIRE moves them whole for up to 250 steps, and only then do their top images climb, by BFGS. They are given up 220 minutes into the search, and in this potential the search's other two limits on time are 180 minutes longer than usual.", "Fixed settings of DFT's correction of a hop: it takes up to 10 quasi-Newton steps, which start from the potential's force constants and move no atom over 0.2 Å. They end once the next is predicted to change the energy by under 0.02 eV, or 0.06 after the last that is allowed, and that change is added. A saddle whose first forces reach 0.15 eV/Å (rms) is also tested by a step off it, if any step is left.", "The remaining notes are on the crystal's structure and ground state.", "r²SCAN puts the magnetic metals Cr, Fe and Co too low in energy beside many of their compounds, so one that has been made can seem unstable, most of all where that element is among its competing phases."], "caution": "Some of these results are doubtful; see the notes after them.", "values": {"barrier_eV": 3.57, "path_crosses_the_crystal": "in the ab plane", "hops_calculated_in_DFT": [{"between": "two B sites", "length_Å": 2.94, "saddle_above_the_lowest_form_eV": 3.57}, {"between": "two B sites", "length_Å": 3.62, "direction": "along a", "saddle_above_the_lowest_form_eV": 3.57}], "neighbours_of_the_moving_atom": {"at_the_limiting_saddle": "2 Co at 1.76 Å", "nearest_other_atom_there": "Co at 2.66 Å", "nearest_Co_there_had_they_not_moved": "1.50 Å", "nearest_Co_when_it_is_on_its_lattice_site": "4 at 1.95 Å"}, "size_correction_in_the_barrier_eV": -0.02, "by_the_learned_potential_alone": {"barrier_eV": 3.66, "energies_along_the_limiting_hop_without_size_correction_eV": [0.03, 0.56, 2.0, 3.19, 3.68, 2.78, 1.29, 0.31, 0.0], "limiting_hop_bows_by_Å": 0.8}}, "structure": {"cell": {"a": 3.624, "c": 11.366}, "sites": [["Ba", "2a", 0, 0, 0], ["Co", "4d", 0, 0.5, 0.25], ["B", "4e", 0, 0, 0.3138]], "relaxed_in": "r²SCAN", "starting_structure": "a calculated one from the Alexandria database"}, "ground_state": {"method": "r²SCAN", "program": "dft", "energy_above_hull_meV_per_atom": 12, "magnetic_order": "none"}, "notes_on_the_results": {"notes": ["For the vacancy, DFT's energy is that of a structure which the potential relaxed and DFT didn't, since DFT's forces on it were already small.", "On the potential's vacancy and saddle, r²SCAN found forces of 0.09 eV/Å (rms). Relaxing the saddle in r²SCAN moved atoms by up to 0.06 Å. That took 1 step for the saddle.", "Of 4 candidate hops, the potential has a finished band for 3. The search dropped 1 of the 4 beforehand, for lying over about 5 eV halfway or for sliding to another resting place. With no correction for the cell's size, it has the limiting hop's top at 3.68 eV. The lowest hop that this calculation left to the potential is one of 5.57 Å in the ac plane, with its top at 5.52 eV by a path that bows 2.0 Å.", "Joining hops into one network in all three directions takes 5.74 eV, by a calculation that rests partly on structures which only the potential relaxed. As the potential relaxes it, the path of the 5.74 eV hop bows 2.0 Å, so there may be other ways between its ends, which weren't followed.", "The potential's own barrier is rough, as any over 3 eV is, since a potential learns few cells that are so squeezed.", "In the supercell the potential has 3.68 eV for the saddle that limits its own easiest path, and on the same structures, with no atom moved, a second potential, PET-OMat, has 3.56 eV."]}, "run_times": {"this_property": ["The learned potential PET-MAD, relaxations and nudged elastic bands for a vacancy's hops, then single points of the smaller cell in PET-OMat (44 atoms, at least 3 paths, minima and saddles relaxed again with 269 atoms): 25 min on 16 vCPUs (AMD EPYC).", "The learned potential PET-MAD, finite-difference Hessian to precondition DFT's steps, 3 runs (44 atoms): 23 to 27 s each on 4 vCPUs (AMD EPYC), summing to 73 s.", "r²SCAN single point, 5 runs (44 atoms, 96 k-points): 46 s to 3.1 min each on 16 vCPUs (Intel Xeon), summing to 9.0 min.", "Together these used 9.1 vCPU-hours."]}}